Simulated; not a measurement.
{"property": "migration barrier of a dopant or an impurity", "host": "SrTiO3", "host_structure": "tetragonal", "guest": "Au", "defect": "interstitial Au", "charge": 1, "unpaired_electrons": 0, "choice_of_charge": "A rough first look in r²SCAN tried the charges +3, +1 and −1, and set aside −1, for which it had no lowest form that held its carriers. This one was taken as the lowest of the rest over part of the gap. It needn't be the stable one at a given Fermi level.", "definition": "The highest point of the lowest path that was found on which the guest can travel without end in at least one direction, counted from the defect's lowest form (a form is a relaxed local minimum), at a fixed charge and spin. As for diffusion in equilibrium, the path needn't pass through that form, though a guest that starts there has to get out of it first. The guest may take a host atom's site while that atom stays beside it (within 3.3 Å for the lowest form, unless the path has a lower one, and about 4.7 Å on the way, or 0.3 Å more in the larger cell). It leaves out the energy to form the defect, and any trapping at others.", "method": "Plane-wave PAW DFT in our DFT code, on the host's r²SCAN lattice, with the supercell fixed and all atoms free. Forms were relaxed from many starts and joined by climbing-image elastic bands, in r²SCAN at 420 eV, in 80 sites with one mean-value k-point. The search then went on from its low forms and hops in 270 sites with one mean-value k-point. In all it took 127 relaxations and 98 bands in r²SCAN. r²SCAN's barrier is from single points on the deciding structures, at 520 eV with 2×2×2 k-points. HSE06's adds to each of those the change from r²SCAN to HSE06 in the 80-site cell, where both relaxed the forms and the bands. HSE06 had no search of its own. The barrier has no spin polarisation. Single points at 420 eV, with the searches' k-points, then tested the lowest form and the highest saddle against r²SCAN's triplet and, if that lay under 2.5 eV above, against a start with opposite spins. Warnings about magnetism can come from those. A charged cell has a uniform background, and no correction, which would nearly cancel in a barrier. There is no zero-point, thermal, spin–orbit or added dispersion term.", "known_errors": "Against measured barriers of interstitials, r²SCAN missed 13 in covalent semiconductors, mostly silicon, by 0.11 eV on average (at worst 0.75 too low); 5 of H, Li and He in TiO₂, SnO₂ and In₂O₃ by 0.42 eV on average (at worst 1.15 too low); and 10 loosely measured ones, most in nitrides, by 0.43 eV on average (at worst 1.15 too low). HSE06 did about as well. None was of a halogen or in HfO₂, ZrO₂ or Al₂O₃, and a measured barrier can include trapping or be along a harder direction. The search can miss a lower form or path. A second one, with other random starts and twice the effort, moved 3 of 97 barriers by over 0.1 eV. VASP, on the same structures, came within 0.02 eV of 18 r²SCAN barriers of closed-shell defects in hosts with a gap, on average, and 0.11 at worst.", "migration_barrier_eV": {"r2SCAN": 1.69, "HSE06": 1.69}, "r2SCAN_barrier_is_for_travel": "in all three dimensions, to within about 0.05 eV", "directions": {"about": "These are r²SCAN's as relaxed, and those by extent count from form A. Directions and planes are in the conventional cell, and stand for their equivalents, which together may span more dimensions than one path does. All but the lowest had a lighter search, and so are upper bounds.", "r2SCAN_barriers_by_extent_of_travel_eV": {"within the (0 0 1) plane": 1.68, "in all three dimensions": 1.71}}, "path": {"about": "Structures and energies here are r²SCAN's as relaxed, before the final single points, and energies count from form A. A letter stands for all of a form's copies by symmetry, and a hop may be taken either way. Up to five of the lowest forms are listed, with those on the path. Other atoms than those named may lie well off their sites.", "forms": {"A": {"r2SCAN_energy_eV": 0.0, "is": "Au between the sites. Nearest to the guest are 2 O at 1.99 to 2.02 Å."}, "B": {"r2SCAN_energy_eV": 0.01, "is": "Au between the sites. Nearest to the guest are 2 O at 1.99 to 2.02 Å."}, "C": {"r2SCAN_energy_eV": 0.04, "is": "Au between the sites. Nearest to the guest are 2 O at 1.99 to 2.02 Å."}, "D": {"r2SCAN_energy_eV": 0.04, "is": "Au between the sites. Nearest to the guest are 2 O at 1.99 to 2.02 Å."}, "E": {"r2SCAN_energy_eV": 0.51, "is": "Au between the sites. Nearest to the guest are 2 O at 1.99 to 2.04 Å, 1 Ti at 2.40 Å and 1 O at 2.42 Å."}, "F": {"r2SCAN_energy_eV": 0.53, "is": "Au between the sites. Nearest to the guest are 2 O at 2.00 to 2.05 Å, 1 O at 2.41 Å and 1 Ti at 2.42 Å."}}, "hops": [{"hop": 1, "between": ["F", "C"], "largest_moves": "Au by 0.9 Å", "r2SCAN_energies_along_it_eV": [0.53, 0.43, 0.08, 0.06, 0.06]}, {"hop": 2, "between": ["F", "D"], "largest_moves": "Au by 2.2 Å", "r2SCAN_energies_along_it_eV": [0.53, 0.77, 1.68, 1.13, 0.65, 0.21, 0.06, 0.05], "is_the_highest": true}], "a_sequence_of_hops_that_repeats": [1, 2, 2, 1], "at_the_highest_saddle": "Nearest to the guest are 1 O at 1.96 Å, 2 O at 2.27 to 2.35 Å and 1 Ti at 2.37 Å.", "r2SCAN_top_of_the_lowest_path_found_that_passes_through_A_as_relaxed_eV": 1.71}, "r2SCAN_as_relaxed_by_sites_in_the_supercell_eV": {"80": 1.64, "270": 1.68, "80, for the larger cell's form and saddle": 1.69}, "structures": {"about": "The cells are the host's r²SCAN ones. The atoms are those within 4.5 Å of the guest, in Å from it, as r²SCAN relaxed them. The saddle needn't lie beside the lowest form.", "space_group": "I4/mcm (140)", "conventional_cell_ang": [[5.518, 0.0, 0.0], [0.0, 5.518, 0.0], [0.0, 0.0, 7.827]], "supercell_ang": [[-16.554, 0.0, 0.0], [0.0, 16.554, 0.0], [8.277, -8.277, -11.741]], "lowest_form": ["Au 0.00 0.00 0.00", "O -1.41 1.41 0.01", "O 1.43 -1.42 -0.04", "O -1.74 -1.86 0.00", "O 1.86 1.74 0.01", "Sr 0.04 -0.04 -2.62", "Sr 0.04 -0.06 2.63", "Ti 0.11 2.81 0.05", "Ti -2.82 -0.12 0.05", "Ti 2.83 0.10 0.05", "Ti -0.11 -2.85 0.06", "O 0.09 2.62 -1.99", "O -2.64 -0.07 -1.99", "O -2.66 -0.11 1.95", "O 0.10 2.69 1.95", "O 0.01 -2.72 1.96", "O 2.75 -0.03 1.95", "O 2.77 0.03 -1.99", "O -0.01 -2.78 -1.99", "O -4.03 1.38 0.00", "O -1.37 4.03 -0.03", "Sr -2.71 2.69 -1.92", "Sr -2.70 2.69 1.98", "Sr 2.74 -2.75 -1.92", "Sr 2.73 -2.75 1.98", "O 1.51 -4.09 0.01", "O 4.09 -1.51 -0.03", "O -1.39 1.41 3.96", "Sr 2.81 2.76 -2.01", "Sr -2.78 -2.83 -2.01", "Sr 2.81 2.76 2.07", "Sr -2.77 -2.82 2.06", "O -1.39 1.40 -4.01", "O -4.30 -1.27 -0.03", "O 1.27 4.30 -0.04", "O 1.42 1.32 4.04", "O 1.50 -1.49 -3.96"], "highest_saddle": ["Au 0.00 0.00 0.00", "O 1.65 0.40 -0.98", "O -0.40 1.00 2.00", "O -0.45 -1.69 1.57", "Ti 1.17 -0.45 2.01", "Sr -2.46 -0.54 -0.51", "Ti 0.96 -0.33 -2.55", "O -1.65 2.16 -0.42", "O -0.41 1.03 -2.67", "O -0.46 -1.69 -2.33", "Sr 1.01 2.70 -0.42", "O 2.37 0.94 1.83", "O 2.29 -1.76 1.37", "Sr 0.91 -3.16 -0.38", "Ti -1.83 2.33 1.62", "O -3.19 0.96 1.53", "O -1.82 -3.15 -0.42", "O 2.29 -1.80 -2.31", "Ti -1.84 2.34 -2.30", "Sr 3.80 -0.41 -0.34", "Ti -1.84 -3.09 1.60", "O 1.16 -0.75 3.73", "O -3.29 -1.80 1.47", "O 2.45 1.09 -3.02", "Sr -1.88 -0.38 3.56", "O -0.45 3.78 1.50", "O -3.21 0.97 -2.40", "O 3.65 2.25 -0.45", "Ti -1.84 -3.12 -2.34", "O -3.31 -1.82 -2.36", "Sr 0.96 2.47 3.58", "O -0.44 3.80 -2.33"]}, "warnings_in_any_run_including_those_set_aside": {"cutoff_below_recommended": "The cutoff of 420 eV is below the recommended 500 eV.", "lost_moment": "An atom or the cell lost its initial magnetic moment.", "neb_end_point": "The last end point has a residual force of 0.132 eV/Å, so the barrier from this end point is underestimated.", "changed_orbitals": "An atom's p, d or f electrons moved to other orbitals or atoms between two SCF runs.", "barrier_in_doubt": "The path is highest at an end point, so it has no barrier, to the accuracy of force_tolerance."}, "run_times": ["a first look at one charge, with several r²SCAN relaxations side by side, in our DFT code (81 atoms): 294 s on 16 vCPUs (AMD EPYC).", "a stretch of the search, which is many r²SCAN relaxations and elastic bands, in our DFT code, 5 runs (81 to 271 atoms): 2,525 to 7,260 s each on 16 vCPUs (AMD EPYC).", "r²SCAN single point, in our DFT code, 2 runs (81 atoms): 20 to 22 s each on 16 vCPUs (AMD EPYC).", "r²SCAN single point, at the higher cutoff and on the finer mesh, in our DFT code, 5 runs (271 atoms): 360 to 493 s each on 16 vCPUs (AMD EPYC).", "relaxations in r²SCAN and then in HSE06, in our DFT code, 2 runs (81 atoms): 69 to 88 s each on 16 vCPUs (AMD EPYC).", "elastic bands in r²SCAN and then in HSE06, with their ends' relaxations, in our DFT code, 3 runs (81 atoms): 560 to 670 s each on 16 vCPUs (AMD EPYC).", "HSE06 single point, in our DFT code (81 atoms): 52 s on 16 vCPUs (AMD EPYC).", "r²SCAN single points that test a closed shell against spin-polarised states, in our DFT code (271 atoms): 837 s on 16 vCPUs (AMD EPYC).", "r²SCAN and HSE06 single points that test a closed shell against spin-polarised states, in our DFT code, 2 runs (81 atoms): 139 to 178 s each on 16 vCPUs (AMD EPYC)."]}